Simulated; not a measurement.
{"formula": "BaCaPtO3", "space_group": "C2/m", "property": "electric field gradients and quadrupole couplings", "method": {"name": "r²SCAN", "program": "dft", "known_error": "In our tests on 74 crystals, 83 quadrupole couplings of various elements lay typically 10% from the measured ones, and within 25% four times in five, though small ones can be far off."}, "notes": ["The gradients are for atoms at rest. Vzz is the tensor's principal value of largest size. A coupling is the size of eQVzz/h, for the isotope's tabulated quadrupole moment Q (Stone, IAEA, INDC(NDS)-0833, 2021). A site's number counts its element's sites in the structure's order.", "Spin–orbit coupling is left out, which can move the gradients at and beside Pt. In our tests it moved some heavy elements' by next to nothing, and Bi's in Bi₂Se₃ by over half.", "The remaining notes are on the crystal's structure and ground state.", "In our tests on compounds of Rh, Ir, Pd, Pt or Au with oxygen or a halogen, the gap in r²SCAN was typically 30 to 50% narrower than HSE06's, which may itself be too wide."], "values": {"sites": {"Ba": {"Vzz_1e21_V_per_m2": -5.86, "asymmetry": 0.37, "isotope": "137Ba", "quadrupole_coupling_size_MHz": 33.4, "highest_NQR_line_MHz": 17.1}, "Ca": {"Vzz_1e21_V_per_m2": -2.48, "asymmetry": 0.2, "isotope": "43Ca", "quadrupole_coupling_size_MHz": 2.44, "highest_NQR_line_MHz": 0.522}, "Pt": {"Vzz_1e21_V_per_m2": null}, "O1": {"Vzz_1e21_V_per_m2": 15.4, "asymmetry": 0.35, "Vzz_axis": "along b (towards a neighbouring Pt)", "isotope": "17O", "quadrupole_coupling_size_MHz": 9.51, "highest_NQR_line_MHz": 2.79}, "O2": {"Vzz_1e21_V_per_m2": 9.65, "asymmetry": 0.06, "Vzz_axis": "towards a neighbouring Pt", "isotope": "17O", "quadrupole_coupling_size_MHz": 5.97, "highest_NQR_line_MHz": 1.79}, "O3": {"Vzz_1e21_V_per_m2": 9.22, "asymmetry": 0.01, "Vzz_axis": "towards a neighbouring Pt", "isotope": "17O", "quadrupole_coupling_size_MHz": 5.71, "highest_NQR_line_MHz": 1.71}}}, "structure": {"cell": {"a": 13.227, "b": 3.959, "c": 7.354, "beta": 105.84}, "sites": [["Ba", "4i", 0.1439, 0, 0.076], ["Ca", "4i", 0.1497, 0, 0.5693], ["Pt", "4i", 0.4977, 0, 0.7336], ["O", "4i", -0.0006, 0, 0.3041], ["O", "4i", 0.335, 0, 0.6466], ["O", "4i", 0.3418, 0, 0.1931]], "relaxed_in": "r²SCAN", "starting_structure": "a calculated one from the Alexandria database"}, "ground_state": {"method": "r²SCAN", "program": "dft", "energy_above_hull_meV_per_atom": 59, "magnetic_order": "none"}, "notes_on_the_results": {"notes": ["In 10²¹ V/m², Vzz comes out as −11.8 (asymmetry 0.29) at Pt. That isn't given as a value, since it's what is left of large parts that cancel, on which our codes have disagreed.", "By Löwdin's projections, O1's p orbital along the axis of Vzz holds 1.44 electrons, and the two across it 1.78 each on average; O2's p orbital along the axis of Vzz holds 1.52 electrons, and the two across it 1.74 each on average; O3's p orbital along the axis of Vzz holds 1.50 electrons, and the two across it 1.74 each on average. These counts move charge from anions to cations, so they compare only between sites with like neighbours, and to about 0.03 electron. In our tests such counts followed large changes of a gradient, but not always those of about 10%."]}, "run_times": {"this_property": ["r²SCAN single point with electric field gradients (12 atoms, 225 k-points): 16 s on 4 vCPUs (AMD EPYC).", "r²SCAN single point (12 atoms, 225 k-points): 25 s on 4 vCPUs (AMD EPYC).", "Together these used 2.7 vCPU-minutes."]}}